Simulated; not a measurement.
{"material": "amorphous Si₀.₆Ti₀.₄O₁.₇₁N₀.₁₉ on 4H-SiC", "family": "amorphous insulators on GaN and silicon carbide", "design": {"channel": "4H-SiC", "host": "Si", "guest": "Ti", "share": 0.4, "nitrogen": 0.1}, "what": "one periodic stack of amorphous Si₀.₆Ti₀.₄O₁.₇₁N₀.₁₉ and 4H-SiC(0001), with two interfaces", "formula": "Ti14C120H24N8O70Si141", "method": "Quenched from the melt with the learned potential PET-MAD, and partly relaxed in r²SCAN with the channel's inner planes held. The barriers use this stack's line-up, HSE06 edges for the channel, and dielectric-dependent PBE0 edges for the vibrating glass. The channel is two mirrored halves, whose backs are capped with hydrogen and face each other across a gap.", "check_against_measurements": {"summary": "Barriers for holes were compared with 18 photoemission values from three groups, mostly of simple oxides on GaN. A change of insulator within one group's values was 0.63 eV off, against 1.03 eV for predicting no change, but among the metal oxides alone it was hardly better than predicting no change. Barriers for electrons failed the same check (1.6 eV off, no better than no change), and oxynitrides, the interface's own dipole and the other properties are unchecked.", "properties": {"barrier for holes": {"bar": "missed, with an error in a change of 0.63 eV, where 0.5 was allowed and predicting no change gives 1.03", "least_change_taken_as_resolved": "0.65 eV"}}, "failed": {"barrier for electrons": "an error in a change of 1.63 eV, against a bar of 0.50 and 1.60 for predicting no change"}}, "known_limit": "Against 12 measured cases on GaN and SiC, ten of this method's conduction edges were within about 0.8 eV, as often high as low. MgO's was about 3 eV too low, and that of an oxide of Al and Ti 1.5 eV too high. So a change in the barrier for electrons between insulators was no better than predicting none.", "caveats": ["By our own rule, a cell is partly crystallised if its cations' strongest Bragg peak is over half a perfect crystal's. Glassy ones have 0.15 to 0.4 of it, and some lie between.", "The hybrid's gaps of these glasses can miss those of real films by about 2 eV either way. Silica's is 9.9 eV against a measured 8.9 (Afanas'ev and Stesmans, 2000), and MgO's barriers on GaN are 2.3 eV for holes and 0.1 for electrons, against a measured 1.2 and 2.8 (Supardan and colleagues, 2019)."], "against_photoemission": "This very pair wasn't compared. In the check's SiO₂ on 4H-SiC, the insulator's conduction edge over the channel's valence edge is 0.13 eV above one group's measured value, and the barrier for holes is 0.88 eV above one group's measured value. Nitrogen moves the valence edge, and this design may miss by another amount.", "quench_ps": 13.8, "partly_crystallised": false, "strongest_bragg_peak_of_the_cations": 0.258, "barriers_ev": {"electrons": 0.875, "holes": 1.995}, "r2scan_gap_at_one_k_point_ev": 0.181, "largest_force_left_ev_angstrom": 0.056, "structure_from_learned_potential": {"lattice_angstrom": [[9.228, 5.328, 0.0], [-9.228, 5.328, 0.0], [0.0, 0.0, 45.045]], "sites_fractional": [["Si", 0.9979, 0.5037, 0.6087], ["Si", 0.1703, 0.841, 0.6108], ["Si", 0.0033, 0.0123, 0.6105], ["Si", 0.168, 0.3404, 0.6053], ["Si", 0.3352, 0.6693, 0.6109], ["Si", 0.3302, 0.1707, 0.6095], ["Si", 0.4999, 0.5044, 0.6074], ["Si", 0.6688, 0.8333, 0.6084], ["Si", 0.4984, 0.9984, 0.6102], ["Si", 0.6637, 0.3359, 0.6069], ["Si", 0.8318, 0.6687, 0.6085], ["Si", 0.8323, 0.1745, 0.6099], ["C", 0.1662, 0.6707, 0.5962], ["C", 0.3361, 0.0052, 0.5955], ["C", 0.1669, 0.1703, 0.5933], ["C", 0.3353, 0.5059, 0.5936], ["C", 0.5027, 0.8366, 0.5952], ["C", 0.4972, 0.3354, 0.5947], ["C", 0.6677, 0.6692, 0.593], ["C", 0.8338, 0.0062, 0.5965], ["C", 0.6637, 0.1666, 0.5951], ["C", 0.8325, 0.5036, 0.5938], ["C", 0.0007, 0.8397, 0.597], ["C", 0.9977, 0.3371, 0.5941], ["Si", 0.1666, 0.6675, 0.5536], ["Si", 0.3341, 0.0009, 0.5532], ["Si", 0.1667, 0.1664, 0.5522], ["Si", 0.3341, 0.5017, 0.5523], ["Si", 0.5003, 0.834, 0.5531], ["Si", 0.499, 0.3333, 0.5526], ["Si", 0.6667, 0.667, 0.552], ["Si", 0.8335, 0.0015, 0.5533], ["Si", 0.6657, 0.1656, 0.5528], ["Si", 0.8334, 0.501, 0.5523], ["Si", 0.0004, 0.8348, 0.5536], ["Si", 0.999, 0.3338, 0.5524], ["C", 0.1667, 0.5, 0.5386], ["C", 0.3333, 0.8333, 0.5386], ["C", 0.1667, 1.0, 0.5386], ["C", 0.3333, 0.3333, 0.5386], ["C", 0.5, 0.6667, 0.5386], ["C", 0.5, 0.1667, 0.5386], ["C", 0.6667, 0.5, 0.5386], ["C", 0.8333, 0.8333, 0.5386], ["C", 0.6667, 1.0, 0.5386], ["C", 0.8333, 0.3333, 0.5386], ["C", 0.0, 0.6667, 0.5386], ["C", 0.0, 0.1667, 0.5386], ["Si", 0.1667, 0.5, 0.4966], ["Si", 0.3333, 0.8333, 0.4966], ["Si", 0.1667, 1.0, 0.4966], ["Si", 0.3333, 0.3333, 0.4966], ["Si", 0.5, 0.6667, 0.4966], ["Si", 0.5, 0.1667, 0.4966], ["Si", 0.6667, 0.5, 0.4966], ["Si", 0.8333, 0.8333, 0.4966], ["Si", 0.6667, 1.0, 0.4966], ["Si", 0.8333, 0.3333, 0.4966], ["Si", 0.0, 0.6667, 0.4966], ["Si", 0.0, 0.1667, 0.4966], ["C", 0.1667, 0.6667, 0.4826], ["C", 0.3333, 0.0, 0.4826], ["C", 0.1667, 0.1667, 0.4826], ["C", 0.3333, 0.5, 0.4826], ["C", 0.5, 0.8333, 0.4826], ["C", 0.5, 0.3333, 0.4826], ["C", 0.6667, 0.6667, 0.4826], ["C", 0.8333, 0.0, 0.4826], ["C", 0.6667, 0.1667, 0.4826], ["C", 0.8333, 0.5, 0.4826], ["C", 0.0, 0.8333, 0.4826], ["C", 0.0, 0.3333, 0.4826], ["Si", 0.1667, 0.6667, 0.4407], ["Si", 0.3333, 0.0, 0.4407], ["Si", 0.1667, 0.1667, 0.4407], ["Si", 0.3333, 0.5, 0.4407], ["Si", 0.5, 0.8333, 0.4407], ["Si", 0.5, 0.3333, 0.4407], ["Si", 0.6667, 0.6667, 0.4407], ["Si", 0.8333, 0.0, 0.4407], ["Si", 0.6667, 0.1667, 0.4407], ["Si", 0.8333, 0.5, 0.4407], ["Si", 0.0, 0.8333, 0.4407], ["Si", 0.0, 0.3333, 0.4407], ["C", 1.0, 0.5, 0.4268], ["C", 0.1667, 0.8333, 0.4268], ["C", 0.0, 0.0, 0.4268], ["C", 0.1667, 0.3333, 0.4268], ["C", 0.3333, 0.6667, 0.4268], ["C", 0.3333, 0.1667, 0.4268], ["C", 0.5, 0.5, 0.4268], ["C", 0.6667, 0.8333, 0.4268], ["C", 0.5, 1.0, 0.4268], ["C", 0.6667, 0.3333, 0.4268], ["C", 0.8333, 0.6667, 0.4268], ["C", 0.8333, 0.1667, 0.4268], ["Si", 1.0, 0.5, 0.3848], ["Si", 0.1667, 0.8333, 0.3848], ["Si", 0.0, 0.0, 0.3848], ["Si", 0.1667, 0.3333, 0.3848], ["Si", 0.3333, 0.6667, 0.3848], ["Si", 0.3333, 0.1667, 0.3848], ["Si", 0.5, 0.5, 0.3848], ["Si", 0.6667, 0.8333, 0.3848], ["Si", 0.5, 1.0, 0.3848], ["Si", 0.6667, 0.3333, 0.3848], ["Si", 0.8333, 0.6667, 0.3848], ["Si", 0.8333, 0.1667, 0.3848], ["C", 0.1667, 0.6667, 0.3708], ["C", 0.3333, 0.0, 0.3708], ["C", 0.1667, 0.1667, 0.3708], ["C", 0.3333, 0.5, 0.3708], ["C", 0.5, 0.8333, 0.3708], ["C", 0.5, 0.3333, 0.3708], ["C", 0.6667, 0.6667, 0.3708], ["C", 0.8333, 0.0, 0.3708], ["C", 0.6667, 0.1667, 0.3708], ["C", 0.8333, 0.5, 0.3708], ["C", 0.0, 0.8333, 0.3708], ["C", 0.0, 0.3333, 0.3708], ["H", 0.1667, 0.6667, 0.347], ["H", 0.3333, 0.0, 0.347], ["H", 0.1667, 0.1667, 0.347], ["H", 0.3333, 0.5, 0.347], ["H", 0.5, 0.8333, 0.347], ["H", 0.5, 0.3333, 0.347], ["H", 0.6667, 0.6667, 0.347], ["H", 0.8333, 0.0, 0.347], ["H", 0.6667, 0.1667, 0.347], ["H", 0.8333, 0.5, 0.347], ["H", 0.0, 0.8333, 0.347], ["H", 0.0, 0.3333, 0.347], ["Si", 0.0014, 0.5014, 0.0018], ["Si", 0.1655, 0.8309, 0.9992], ["Si", 0.9979, 0.0015, 0.003], ["Si", 0.1672, 0.3366, 0.0033], ["Si", 0.3287, 0.6683, 0.9992], ["Si", 0.3284, 0.1673, 0.0004], ["Si", 0.4965, 0.5014, 0.999], ["Si", 0.6733, 0.8409, 0.9978], ["Si", 0.5067, 0.011, 0.9975], ["Si", 0.6642, 0.3351, 0.0056], ["Si", 0.8294, 0.6552, 0.9969], ["Si", 0.8339, 0.1708, 0.0022], ["C", 0.1666, 0.6692, 0.0153], ["C", 0.3344, 0.0016, 0.0117], ["C", 0.1655, 0.1667, 0.0161], ["C", 0.3342, 0.5051, 0.0141], ["C", 0.5021, 0.838, 0.0105], ["C", 0.4941, 0.3346, 0.0146], ["C", 0.6678, 0.6686, 0.0111], ["C", 0.8329, 0.0026, 0.015], ["C", 0.6667, 0.1675, 0.016], ["C", 0.8343, 0.5009, 0.0155], ["C", 0.9961, 0.83, 0.0118], ["C", 0.0002, 0.335, 0.0153], ["Si", 0.1669, 0.6673, 0.0563], ["Si", 0.3339, 0.0001, 0.0552], ["Si", 0.1667, 0.1666, 0.0571], ["Si", 0.334, 0.5016, 0.056], ["Si", 0.5005, 0.8345, 0.0546], ["Si", 0.4979, 0.3336, 0.0564], ["Si", 0.6672, 0.6672, 0.0547], ["Si", 0.8328, 0.0001, 0.0566], ["Si", 0.6663, 0.1658, 0.057], ["Si", 0.8343, 0.5013, 0.0567], ["Si", 0.9988, 0.8316, 0.0552], ["Si", 0.9998, 0.3337, 0.0568], ["C", 0.1667, 0.5, 0.0698], ["C", 0.3333, 0.8333, 0.0698], ["C", 0.1667, 1.0, 0.0698], ["C", 0.3333, 0.3333, 0.0698], ["C", 0.5, 0.6667, 0.0698], ["C", 0.5, 0.1667, 0.0698], ["C", 0.6667, 0.5, 0.0698], ["C", 0.8333, 0.8333, 0.0698], ["C", 0.6667, 1.0, 0.0698], ["C", 0.8333, 0.3333, 0.0698], ["C", 0.0, 0.6667, 0.0698], ["C", 0.0, 0.1667, 0.0698], ["Si", 0.1667, 0.5, 0.1118], ["Si", 0.3333, 0.8333, 0.1118], ["Si", 0.1667, 1.0, 0.1118], ["Si", 0.3333, 0.3333, 0.1118], ["Si", 0.5, 0.6667, 0.1118], ["Si", 0.5, 0.1667, 0.1118], ["Si", 0.6667, 0.5, 0.1118], ["Si", 0.8333, 0.8333, 0.1118], ["Si", 0.6667, 1.0, 0.1118], ["Si", 0.8333, 0.3333, 0.1118], ["Si", 0.0, 0.6667, 0.1118], ["Si", 0.0, 0.1667, 0.1118], ["C", 0.1667, 0.6667, 0.1258], ["C", 0.3333, 0.0, 0.1258], ["C", 0.1667, 0.1667, 0.1258], ["C", 0.3333, 0.5, 0.1258], ["C", 0.5, 0.8333, 0.1258], ["C", 0.5, 0.3333, 0.1258], ["C", 0.6667, 0.6667, 0.1258], ["C", 0.8333, 0.0, 0.1258], ["C", 0.6667, 0.1667, 0.1258], ["C", 0.8333, 0.5, 0.1258], ["C", 0.0, 0.8333, 0.1258], ["C", 0.0, 0.3333, 0.1258], ["Si", 0.1667, 0.6667, 0.1677], ["Si", 0.3333, 0.0, 0.1677], ["Si", 0.1667, 0.1667, 0.1677], ["Si", 0.3333, 0.5, 0.1677], ["Si", 0.5, 0.8333, 0.1677], ["Si", 0.5, 0.3333, 0.1677], ["Si", 0.6667, 0.6667, 0.1677], ["Si", 0.8333, 0.0, 0.1677], ["Si", 0.6667, 0.1667, 0.1677], ["Si", 0.8333, 0.5, 0.1677], ["Si", 0.0, 0.8333, 0.1677], ["Si", 0.0, 0.3333, 0.1677], ["C", 1.0, 0.5, 0.1815], ["C", 0.1667, 0.8333, 0.1815], ["C", 0.0, 0.0, 0.1815], ["C", 0.1667, 0.3333, 0.1815], ["C", 0.3333, 0.6667, 0.1815], ["C", 0.3333, 0.1667, 0.1815], ["C", 0.5, 0.5, 0.1815], ["C", 0.6667, 0.8333, 0.1815], ["C", 0.5, 1.0, 0.1815], ["C", 0.6667, 0.3333, 0.1815], ["C", 0.8333, 0.6667, 0.1815], ["C", 0.8333, 0.1667, 0.1815], ["Si", 1.0, 0.5, 0.2236], ["Si", 0.1667, 0.8333, 0.2236], ["Si", 0.0, 0.0, 0.2236], ["Si", 0.1667, 0.3333, 0.2236], ["Si", 0.3333, 0.6667, 0.2236], ["Si", 0.3333, 0.1667, 0.2236], ["Si", 0.5, 0.5, 0.2236], ["Si", 0.6667, 0.8333, 0.2236], ["Si", 0.5, 1.0, 0.2236], ["Si", 0.6667, 0.3333, 0.2236], ["Si", 0.8333, 0.6667, 0.2236], ["Si", 0.8333, 0.1667, 0.2236], ["C", 0.1667, 0.6667, 0.2376], ["C", 0.3333, 0.0, 0.2376], ["C", 0.1667, 0.1667, 0.2376], ["C", 0.3333, 0.5, 0.2376], ["C", 0.5, 0.8333, 0.2376], ["C", 0.5, 0.3333, 0.2376], ["C", 0.6667, 0.6667, 0.2376], ["C", 0.8333, 0.0, 0.2376], ["C", 0.6667, 0.1667, 0.2376], ["C", 0.8333, 0.5, 0.2376], ["C", 0.0, 0.8333, 0.2376], ["C", 0.0, 0.3333, 0.2376], ["H", 0.1667, 0.6667, 0.2613], ["H", 0.3333, 0.0, 0.2613], ["H", 0.1667, 0.1667, 0.2613], ["H", 0.3333, 0.5, 0.2613], ["H", 0.5, 0.8333, 0.2613], ["H", 0.5, 0.3333, 0.2613], ["H", 0.6667, 0.6667, 0.2613], ["H", 0.8333, 0.0, 0.2613], ["H", 0.6667, 0.1667, 0.2613], ["H", 0.8333, 0.5, 0.2613], ["H", 0.0, 0.8333, 0.2613], ["H", 0.0, 0.3333, 0.2613], ["Ti", 0.8407, 0.0412, 0.9401], ["O", 0.5811, 0.3848, 0.8492], ["O", 0.6741, 0.3347, 0.643], ["O", 0.3173, 0.8286, 0.6932], ["Ti", 0.4231, 0.7264, 0.8926], ["O", 0.5213, 0.5196, 0.6436], ["O", 0.1289, 0.5049, 0.8469], ["O", 0.1071, 0.9609, 0.8539], ["Si", 0.6882, 0.2149, 0.9509], ["Ti", 0.3039, 0.0246, 0.6733], ["Ti", 0.1015, 0.6265, 0.8154], ["O", 0.7425, 0.8979, 0.8082], ["O", 0.069, 0.5656, 0.7042], ["Si", 0.1706, 0.3129, 0.8984], ["Si", 0.4277, 0.8206, 0.667], ["O", 0.8455, 0.4161, 0.8641], ["N", 0.2447, 0.1941, 0.7391], ["O", 0.748, 0.3305, 0.9237], ["Ti", 0.5809, 0.196, 0.7839], ["O", 0.1425, 0.3652, 0.7601], ["O", 0.1548, 0.9977, 0.6957], ["O", 0.5119, 0.6642, 0.9182], ["O", 0.8033, 0.0947, 0.8473], ["O", 0.77, 0.0694, 0.9062], ["Si", 0.6377, 0.2125, 0.7118], ["O", 0.0821, 0.1655, 0.9211], ["O", 0.0515, 0.6898, 0.8554], ["O", 0.4815, 0.2992, 0.7836], ["O", 0.6408, 0.5019, 0.9178], ["O", 0.5408, 0.0572, 0.9612], ["O", 0.6585, 0.3287, 0.97], ["O", 0.0232, 0.0956, 0.8195], ["Si", 0.0136, 0.8042, 0.8377], ["O", 0.8258, 0.2008, 0.6467], ["O", 0.1681, 0.3228, 0.9672], ["O", 0.552, 0.8289, 0.6913], ["O", 0.4868, 0.9809, 0.6486], ["N", 0.4649, 0.1697, 0.7038], ["O", 0.4481, 0.4589, 0.7307], ["Si", 0.8603, 0.0664, 0.8154], ["O", 0.1724, 0.3401, 0.641], ["Ti", 0.4407, 0.2782, 0.7366], ["Si", 0.1685, 0.2056, 0.6585], ["Si", 0.1537, 0.1244, 0.8421], ["N", 0.3068, 0.1718, 0.648], ["O", 0.5484, 0.8996, 0.8767], ["O", 0.8435, 0.7582, 0.8384], ["Ti", 0.9616, 0.7406, 0.7651], ["O", 0.9508, 0.5868, 0.9152], ["O", 0.3914, 0.607, 0.8627], ["O", 0.2422, 0.6964, 0.9051], ["Ti", 0.243, 0.3731, 0.7263], ["O", 0.8914, 0.5816, 0.7405], ["N", 0.7875, 0.3578, 0.6949], ["Si", 0.1572, 0.1783, 0.9531], ["O", 0.4761, 0.7255, 0.7592], ["O", 0.6391, 0.2736, 0.7463], ["O", 0.6241, 0.1683, 0.8716], ["Si", 0.0933, 0.0438, 0.7244], ["O", 0.3041, 0.426, 0.8183], ["Si", 0.6642, 0.6577, 0.6579], ["Ti", 0.458, 0.3877, 0.8188], ["O", 0.9668, 0.4832, 0.6449], ["O", 0.1518, 0.2318, 0.8678], ["N", 0.0591, 0.7717, 0.803], ["O", 0.3009, 0.6617, 0.9634], ["O", 0.651, 0.6487, 0.6933], ["O", 0.0196, 0.0561, 0.6466], ["Ti", 0.7539, 0.971, 0.7069], ["O", 0.8095, 0.6598, 0.645], ["O", 0.8779, 0.1796, 0.789], ["O", 0.9116, 0.3454, 0.7422], ["O", 0.0064, 0.0324, 0.966], ["N", 0.3482, 0.6751, 0.6474], ["O", 0.4798, 0.0035, 0.7822], ["Si", 0.732, 0.7385, 0.8109], ["O", 0.8199, 0.6138, 0.9613], ["O", 0.4852, 0.4926, 0.9631], ["O", 0.1758, 0.2729, 0.6915], ["O", 0.3153, 0.1984, 0.8301], ["Si", 0.6881, 0.0594, 0.8738], ["O", 0.6821, 0.813, 0.6448], ["Ti", 0.0215, 0.5215, 0.8794], ["O", 0.0432, 0.9153, 0.7484], ["Si", 0.914, 0.4686, 0.7205], ["O", 0.0006, 0.4639, 0.7936], ["N", 0.8215, 0.1754, 0.9634], ["O", 0.2945, 0.1629, 0.9637], ["Si", 0.7866, 0.5046, 0.9311], ["O", 0.1902, 0.8693, 0.6463], ["Si", 0.2303, 0.6828, 0.7142], ["Ti", 0.5327, 0.6802, 0.7204], ["O", 0.6814, 0.0875, 0.7157], ["O", 0.705, 0.8425, 0.7345], ["Si", 0.6816, 0.3124, 0.8506], ["O", 0.6916, 0.2655, 0.8165], ["O", 0.3172, 0.5901, 0.7141], ["O", 0.0102, 0.505, 0.9658], ["O", 0.9505, 0.0551, 0.715], ["Si", 0.2939, 0.5569, 0.8326], ["Ti", 0.1467, 0.6572, 0.9422], ["Si", 0.4954, 0.5089, 0.9269], ["O", 0.5782, 0.597, 0.8162], ["Si", 0.9861, 0.3349, 0.7722], ["O", 0.7123, 0.8788, 0.9619], ["Si", 0.8188, 0.3471, 0.6582], ["Ti", 0.3804, 0.8001, 0.775], ["N", 0.3018, 0.6919, 0.8107], ["O", 0.336, 0.3845, 0.9132], ["O", 0.7961, 0.7134, 0.7803], ["O", 0.2274, 0.7411, 0.7478], ["O", 0.1591, 0.8113, 0.9629], ["O", 0.0898, 0.4061, 0.9012]]}, "structure_after_r2scan": {"lattice_angstrom": [[9.228, 5.328, 0.0], [-9.228, 5.328, 0.0], [0.0, 0.0, 45.045]], "sites_fractional": [["Si", 0.9975, 0.4997, 0.6084], ["Si", 0.1697, 0.836, 0.6098], ["Si", 0.0021, 0.0075, 0.6095], ["Si", 0.1684, 0.3367, 0.6054], ["Si", 0.3344, 0.6643, 0.61], ["Si", 0.33, 0.1669, 0.6089], ["Si", 0.5006, 0.5019, 0.6074], ["Si", 0.6693, 0.8307, 0.608], ["Si", 0.4978, 0.9933, 0.61], ["Si", 0.6641, 0.3327, 0.6069], ["Si", 0.8327, 0.6656, 0.6076], ["Si", 0.8325, 0.1708, 0.6091], ["C", 0.1656, 0.6667, 0.5957], ["C", 0.3362, 0.0017, 0.5953], ["C", 0.1665, 0.1671, 0.593], ["C", 0.3351, 0.5015, 0.5934], ["C", 0.5026, 0.8329, 0.595], ["C", 0.4977, 0.3328, 0.5948], ["C", 0.6678, 0.6667, 0.5929], ["C", 0.8333, 0.0028, 0.596], ["C", 0.6628, 0.163, 0.5949], ["C", 0.8324, 0.5002, 0.5936], ["C", 0.001, 0.8366, 0.5964], ["C", 0.999, 0.3344, 0.594], ["Si", 0.1662, 0.6664, 0.5534], ["Si", 0.3344, 0.0005, 0.5531], ["Si", 0.1667, 0.1662, 0.552], ["Si", 0.3341, 0.5008, 0.5522], ["Si", 0.5006, 0.8335, 0.553], ["Si", 0.4991, 0.3329, 0.5526], ["Si", 0.6666, 0.6666, 0.5519], ["Si", 0.8333, 0.0008, 0.5531], ["Si", 0.6653, 0.1648, 0.5528], ["Si", 0.8334, 0.5004, 0.5522], ["Si", 0.0004, 0.8342, 0.5533], ["Si", 0.9994, 0.3335, 0.5524], ["C", 0.1667, 0.5, 0.5386], ["C", 0.3333, 0.8333, 0.5386], ["C", 0.1667, 1.0, 0.5386], ["C", 0.3333, 0.3333, 0.5386], ["C", 0.5, 0.6667, 0.5386], ["C", 0.5, 0.1667, 0.5386], ["C", 0.6667, 0.5, 0.5386], ["C", 0.8333, 0.8333, 0.5386], ["C", 0.6667, 1.0, 0.5386], ["C", 0.8333, 0.3333, 0.5386], ["C", 0.0, 0.6667, 0.5386], ["C", 0.0, 0.1667, 0.5386], ["Si", 0.1667, 0.5, 0.4966], ["Si", 0.3333, 0.8333, 0.4966], ["Si", 0.1667, 1.0, 0.4966], ["Si", 0.3333, 0.3333, 0.4966], ["Si", 0.5, 0.6667, 0.4966], ["Si", 0.5, 0.1667, 0.4966], ["Si", 0.6667, 0.5, 0.4966], ["Si", 0.8333, 0.8333, 0.4966], ["Si", 0.6667, 1.0, 0.4966], ["Si", 0.8333, 0.3333, 0.4966], ["Si", 0.0, 0.6667, 0.4966], ["Si", 0.0, 0.1667, 0.4966], ["C", 0.1667, 0.6667, 0.4826], ["C", 0.3333, 0.0, 0.4826], ["C", 0.1667, 0.1667, 0.4826], ["C", 0.3333, 0.5, 0.4826], ["C", 0.5, 0.8333, 0.4826], ["C", 0.5, 0.3333, 0.4826], ["C", 0.6667, 0.6667, 0.4826], ["C", 0.8333, 0.0, 0.4826], ["C", 0.6667, 0.1667, 0.4826], ["C", 0.8333, 0.5, 0.4826], ["C", 0.0, 0.8333, 0.4826], ["C", 0.0, 0.3333, 0.4826], ["Si", 0.1667, 0.6667, 0.4407], ["Si", 0.3333, 0.0, 0.4407], ["Si", 0.1667, 0.1667, 0.4407], ["Si", 0.3333, 0.5, 0.4407], ["Si", 0.5, 0.8333, 0.4407], ["Si", 0.5, 0.3333, 0.4407], ["Si", 0.6667, 0.6667, 0.4407], ["Si", 0.8333, 0.0, 0.4407], ["Si", 0.6667, 0.1667, 0.4407], ["Si", 0.8333, 0.5, 0.4407], ["Si", 0.0, 0.8333, 0.4407], ["Si", 0.0, 0.3333, 0.4407], ["C", 1.0, 0.5, 0.4268], ["C", 0.1667, 0.8333, 0.4268], ["C", 0.0, 0.0, 0.4268], ["C", 0.1667, 0.3333, 0.4268], ["C", 0.3333, 0.6667, 0.4268], ["C", 0.3333, 0.1667, 0.4268], ["C", 0.5, 0.5, 0.4268], ["C", 0.6667, 0.8333, 0.4268], ["C", 0.5, 1.0, 0.4268], ["C", 0.6667, 0.3333, 0.4268], ["C", 0.8333, 0.6667, 0.4268], ["C", 0.8333, 0.1667, 0.4268], ["Si", 1.0, 0.5, 0.3848], ["Si", 0.1667, 0.8333, 0.3848], ["Si", 0.0, 0.0, 0.3848], ["Si", 0.1667, 0.3333, 0.3848], ["Si", 0.3333, 0.6667, 0.3848], ["Si", 0.3333, 0.1667, 0.3848], ["Si", 0.5, 0.5, 0.3848], ["Si", 0.6667, 0.8333, 0.3848], ["Si", 0.5, 1.0, 0.3848], ["Si", 0.6667, 0.3333, 0.3848], ["Si", 0.8333, 0.6667, 0.3848], ["Si", 0.8333, 0.1667, 0.3848], ["C", 0.1667, 0.6667, 0.3708], ["C", 0.3333, 0.0, 0.3708], ["C", 0.1667, 0.1667, 0.3708], ["C", 0.3333, 0.5, 0.3708], ["C", 0.5, 0.8333, 0.3708], ["C", 0.5, 0.3333, 0.3708], ["C", 0.6667, 0.6667, 0.3708], ["C", 0.8333, 0.0, 0.3708], ["C", 0.6667, 0.1667, 0.3708], ["C", 0.8333, 0.5, 0.3708], ["C", 0.0, 0.8333, 0.3708], ["C", 0.0, 0.3333, 0.3708], ["H", 0.1667, 0.6667, 0.347], ["H", 0.3333, 0.0, 0.347], ["H", 0.1667, 0.1667, 0.347], ["H", 0.3333, 0.5, 0.347], ["H", 0.5, 0.8333, 0.347], ["H", 0.5, 0.3333, 0.347], ["H", 0.6667, 0.6667, 0.347], ["H", 0.8333, 0.0, 0.347], ["H", 0.6667, 0.1667, 0.347], ["H", 0.8333, 0.5, 0.347], ["H", 0.0, 0.8333, 0.347], ["H", 0.0, 0.3333, 0.347], ["Si", 0.0014, 0.4983, 0.0016], ["Si", 0.1647, 0.828, 0.9986], ["Si", 0.9972, 0.9978, 0.0031], ["Si", 0.1662, 0.3329, 0.0023], ["Si", 0.3282, 0.6652, 0.9986], ["Si", 0.3284, 0.1636, 0.0002], ["Si", 0.4962, 0.4974, 0.9988], ["Si", 0.6715, 0.8353, 0.998], ["Si", 0.5052, 0.008, 0.9976], ["Si", 0.6677, 0.3351, 0.0044], ["Si", 0.8296, 0.6533, 0.9966], ["Si", 0.8334, 0.1667, 0.0015], ["C", 0.1665, 0.6668, 0.015], ["C", 0.3333, 0.9983, 0.0118], ["C", 0.1654, 0.1644, 0.0158], ["C", 0.3334, 0.5015, 0.0136], ["C", 0.5014, 0.8354, 0.0104], ["C", 0.4962, 0.3315, 0.0138], ["C", 0.6668, 0.6646, 0.0113], ["C", 0.8319, 0.999, 0.0149], ["C", 0.6666, 0.1663, 0.0154], ["C", 0.8352, 0.4995, 0.0155], ["C", 0.9962, 0.8276, 0.0118], ["C", 0.9999, 0.3316, 0.0149], ["Si", 0.1668, 0.6669, 0.0561], ["Si", 0.3335, 0.9993, 0.0551], ["Si", 0.1667, 0.1663, 0.0569], ["Si", 0.3336, 0.5009, 0.0557], ["Si", 0.5002, 0.8339, 0.0545], ["Si", 0.4984, 0.3329, 0.056], ["Si", 0.6669, 0.6664, 0.0547], ["Si", 0.8326, 0.9997, 0.0564], ["Si", 0.6665, 0.1659, 0.0566], ["Si", 0.8343, 0.501, 0.0566], ["Si", 0.9987, 0.831, 0.0552], ["Si", 0.9997, 0.333, 0.0565], ["C", 0.1667, 0.5, 0.0698], ["C", 0.3333, 0.8333, 0.0698], ["C", 0.1667, 1.0, 0.0698], ["C", 0.3333, 0.3333, 0.0698], ["C", 0.5, 0.6667, 0.0698], ["C", 0.5, 0.1667, 0.0698], ["C", 0.6667, 0.5, 0.0698], ["C", 0.8333, 0.8333, 0.0698], ["C", 0.6667, 1.0, 0.0698], ["C", 0.8333, 0.3333, 0.0698], ["C", 0.0, 0.6667, 0.0698], ["C", 0.0, 0.1667, 0.0698], ["Si", 0.1667, 0.5, 0.1118], ["Si", 0.3333, 0.8333, 0.1118], ["Si", 0.1667, 1.0, 0.1118], ["Si", 0.3333, 0.3333, 0.1118], ["Si", 0.5, 0.6667, 0.1118], ["Si", 0.5, 0.1667, 0.1118], ["Si", 0.6667, 0.5, 0.1118], ["Si", 0.8333, 0.8333, 0.1118], ["Si", 0.6667, 1.0, 0.1118], ["Si", 0.8333, 0.3333, 0.1118], ["Si", 0.0, 0.6667, 0.1118], ["Si", 0.0, 0.1667, 0.1118], ["C", 0.1667, 0.6667, 0.1258], ["C", 0.3333, 0.0, 0.1258], ["C", 0.1667, 0.1667, 0.1258], ["C", 0.3333, 0.5, 0.1258], ["C", 0.5, 0.8333, 0.1258], ["C", 0.5, 0.3333, 0.1258], ["C", 0.6667, 0.6667, 0.1258], ["C", 0.8333, 0.0, 0.1258], ["C", 0.6667, 0.1667, 0.1258], ["C", 0.8333, 0.5, 0.1258], ["C", 0.0, 0.8333, 0.1258], ["C", 0.0, 0.3333, 0.1258], ["Si", 0.1667, 0.6667, 0.1677], ["Si", 0.3333, 0.0, 0.1677], ["Si", 0.1667, 0.1667, 0.1677], ["Si", 0.3333, 0.5, 0.1677], ["Si", 0.5, 0.8333, 0.1677], ["Si", 0.5, 0.3333, 0.1677], ["Si", 0.6667, 0.6667, 0.1677], ["Si", 0.8333, 0.0, 0.1677], ["Si", 0.6667, 0.1667, 0.1677], ["Si", 0.8333, 0.5, 0.1677], ["Si", 0.0, 0.8333, 0.1677], ["Si", 0.0, 0.3333, 0.1677], ["C", 1.0, 0.5, 0.1815], ["C", 0.1667, 0.8333, 0.1815], ["C", 0.0, 0.0, 0.1815], ["C", 0.1667, 0.3333, 0.1815], ["C", 0.3333, 0.6667, 0.1815], ["C", 0.3333, 0.1667, 0.1815], ["C", 0.5, 0.5, 0.1815], ["C", 0.6667, 0.8333, 0.1815], ["C", 0.5, 1.0, 0.1815], ["C", 0.6667, 0.3333, 0.1815], ["C", 0.8333, 0.6667, 0.1815], ["C", 0.8333, 0.1667, 0.1815], ["Si", 1.0, 0.5, 0.2236], ["Si", 0.1667, 0.8333, 0.2236], ["Si", 0.0, 0.0, 0.2236], ["Si", 0.1667, 0.3333, 0.2236], ["Si", 0.3333, 0.6667, 0.2236], ["Si", 0.3333, 0.1667, 0.2236], ["Si", 0.5, 0.5, 0.2236], ["Si", 0.6667, 0.8333, 0.2236], ["Si", 0.5, 1.0, 0.2236], ["Si", 0.6667, 0.3333, 0.2236], ["Si", 0.8333, 0.6667, 0.2236], ["Si", 0.8333, 0.1667, 0.2236], ["C", 0.1667, 0.6667, 0.2376], ["C", 0.3333, 0.0, 0.2376], ["C", 0.1667, 0.1667, 0.2376], ["C", 0.3333, 0.5, 0.2376], ["C", 0.5, 0.8333, 0.2376], ["C", 0.5, 0.3333, 0.2376], ["C", 0.6667, 0.6667, 0.2376], ["C", 0.8333, 0.0, 0.2376], ["C", 0.6667, 0.1667, 0.2376], ["C", 0.8333, 0.5, 0.2376], ["C", 0.0, 0.8333, 0.2376], ["C", 0.0, 0.3333, 0.2376], ["H", 0.1667, 0.6667, 0.2613], ["H", 0.3333, 0.0, 0.2613], ["H", 0.1667, 0.1667, 0.2613], ["H", 0.3333, 0.5, 0.2613], ["H", 0.5, 0.8333, 0.2613], ["H", 0.5, 0.3333, 0.2613], ["H", 0.6667, 0.6667, 0.2613], ["H", 0.8333, 0.0, 0.2613], ["H", 0.6667, 0.1667, 0.2613], ["H", 0.8333, 0.5, 0.2613], ["H", 0.0, 0.8333, 0.2613], ["H", 0.0, 0.3333, 0.2613], ["Ti", 0.8362, 0.0238, 0.9405], ["O", 0.5799, 0.3533, 0.8483], ["O", 0.6752, 0.3298, 0.643], ["O", 0.31, 0.8027, 0.6933], ["Ti", 0.4156, 0.6998, 0.8922], ["O", 0.5254, 0.5187, 0.6436], ["O", 0.126, 0.4746, 0.8471], ["O", 0.1091, 0.9317, 0.8538], ["Si", 0.6881, 0.2029, 0.9501], ["Ti", 0.3055, 0.0128, 0.6713], ["Ti", 0.0965, 0.5919, 0.8157], ["O", 0.7428, 0.8679, 0.8078], ["O", 0.069, 0.537, 0.7042], ["Si", 0.1744, 0.2892, 0.8975], ["Si", 0.4237, 0.8039, 0.6671], ["O", 0.8453, 0.3866, 0.8633], ["N", 0.248, 0.1689, 0.7376], ["O", 0.7407, 0.3084, 0.9216], ["Ti", 0.5779, 0.1655, 0.7837], ["O", 0.1419, 0.3355, 0.7599], ["O", 0.1544, 0.975, 0.6943], ["O", 0.5124, 0.6476, 0.9176], ["O", 0.801, 0.0629, 0.847], ["O", 0.7655, 0.0405, 0.9057], ["Si", 0.6394, 0.1864, 0.7101], ["O", 0.0856, 0.1461, 0.9204], ["O", 0.0492, 0.6596, 0.8558], ["O", 0.4861, 0.2772, 0.7824], ["O", 0.6393, 0.4835, 0.9186], ["O", 0.5364, 0.0559, 0.9613], ["O", 0.6796, 0.3355, 0.9681], ["O", 0.0233, 0.0656, 0.8199], ["Si", 0.0141, 0.7745, 0.8379], ["O", 0.826, 0.1948, 0.6456], ["O", 0.1634, 0.3127, 0.9662], ["O", 0.5435, 0.8031, 0.6915], ["O", 0.4821, 0.9675, 0.6488], ["N", 0.4675, 0.1489, 0.702], ["O", 0.4517, 0.4345, 0.7279], ["Si", 0.8605, 0.0357, 0.8152], ["O", 0.1742, 0.3315, 0.6412], ["Ti", 0.4441, 0.2545, 0.7354], ["Si", 0.1652, 0.1934, 0.658], ["Si", 0.1566, 0.0948, 0.8416], ["N", 0.3044, 0.1618, 0.6475], ["O", 0.5432, 0.8688, 0.8751], ["O", 0.8439, 0.7281, 0.838], ["Ti", 0.9633, 0.7133, 0.7651], ["O", 0.9458, 0.564, 0.916], ["O", 0.3872, 0.5762, 0.8633], ["O", 0.232, 0.669, 0.9048], ["Ti", 0.2437, 0.3473, 0.7258], ["O", 0.8934, 0.5533, 0.7411], ["N", 0.7874, 0.3402, 0.6948], ["Si", 0.1557, 0.1679, 0.953], ["O", 0.4693, 0.6927, 0.7596], ["O", 0.6335, 0.2322, 0.7456], ["O", 0.6213, 0.1373, 0.8705], ["Si", 0.0951, 0.0153, 0.7237], ["O", 0.3023, 0.3947, 0.8185], ["Si", 0.6702, 0.6562, 0.6574], ["Ti", 0.4575, 0.3575, 0.8181], ["O", 0.9654, 0.4773, 0.6445], ["O", 0.164, 0.2067, 0.8674], ["N", 0.0598, 0.7407, 0.8033], ["O", 0.3008, 0.6573, 0.9629], ["O", 0.6674, 0.6541, 0.693], ["O", 0.0169, 0.0471, 0.6457], ["Ti", 0.7537, 0.9391, 0.7055], ["O", 0.8132, 0.6576, 0.6441], ["O", 0.8788, 0.1471, 0.7884], ["O", 0.9096, 0.3142, 0.7418], ["O", 0.004, 0.0238, 0.9661], ["N", 0.3471, 0.6632, 0.6462], ["O", 0.4759, 0.9738, 0.7821], ["Si", 0.7326, 0.7089, 0.8105], ["O", 0.8212, 0.6119, 0.9611], ["O", 0.4829, 0.482, 0.9631], ["O", 0.1652, 0.2516, 0.6916], ["O", 0.3143, 0.1639, 0.8276], ["Si", 0.6846, 0.0284, 0.8731], ["O", 0.6858, 0.8113, 0.6446], ["Ti", 0.0183, 0.4934, 0.88], ["O", 0.0502, 0.8871, 0.7478], ["Si", 0.9148, 0.4408, 0.7207], ["O", 0.999, 0.4322, 0.7931], ["N", 0.8189, 0.1631, 0.9626], ["O", 0.2941, 0.1554, 0.9636], ["Si", 0.7824, 0.484, 0.9332], ["O", 0.1918, 0.8584, 0.6454], ["Si", 0.2295, 0.657, 0.7141], ["Ti", 0.5299, 0.6572, 0.7203], ["O", 0.6889, 0.0657, 0.7102], ["O", 0.6967, 0.8237, 0.7354], ["Si", 0.6816, 0.2824, 0.8498], ["O", 0.6945, 0.2365, 0.8158], ["O", 0.318, 0.566, 0.7136], ["O", 0.0086, 0.4972, 0.9657], ["O", 0.9494, 0.0206, 0.7145], ["Si", 0.2907, 0.5247, 0.8329], ["Ti", 0.1433, 0.6502, 0.942], ["Si", 0.4956, 0.4932, 0.9271], ["O", 0.578, 0.5669, 0.8152], ["Si", 0.9851, 0.303, 0.7718], ["O", 0.7076, 0.8634, 0.9619], ["Si", 0.8195, 0.3391, 0.6579], ["Ti", 0.377, 0.7693, 0.7755], ["N", 0.297, 0.6576, 0.8108], ["O", 0.339, 0.3668, 0.9128], ["O", 0.7969, 0.6869, 0.7796], ["O", 0.2269, 0.7129, 0.748], ["O", 0.1583, 0.8079, 0.9622], ["O", 0.0875, 0.3764, 0.8996]]}, "definitions": "The barrier for holes is the channel's valence edge less the insulator's, and that for electrons is the insulator's conduction edge less the channel's. By our own rule, the glass's valence edge passes over one filled level for every 20 anions, which in oxides usually puts it 0.2 to 0.7 eV under the highest, and with nitrogen can put it further. Its conduction edge passes over up to as many empty levels that are spread over fewer than ten atoms.", "run_times": ["r²SCAN and HSE06 on the channel's crystal (8 atoms): 8 s on 16 vCPUs (Intel Xeon).", "melt, quench and vibrations of the glass with PET-MAD, 6 runs (116 atoms): 1,697 to 2,317 s each on 4 vCPUs (AMD EPYC, Intel Xeon).", "r²SCAN relaxation of the glass in the DFT code, 6 runs (116 atoms): 208 to 825 s each on 16 vCPUs (AMD EPYC, Intel Xeon).", "levels of the glass in the DFT code, once with HSE06 and twice with dielectric-dependent PBE0, 6 runs (116 atoms): 332 to 835 s each on 16 vCPUs (AMD EPYC, Intel Xeon).", "melt and quench of the insulator on the channel with PET-MAD, 10 runs (281 atoms): 696 to 1,962 s each on 16 vCPUs (AMD EPYC, Intel Xeon).", "r²SCAN relaxation of the stack in the DFT code, 10 runs (377 atoms): 299 to 570 s each on 16 vCPUs (Intel Xeon)."]}